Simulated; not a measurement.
{"series": "recombinative desorption, as the site changes (reaction: Cl* + H* → HCl(g); crystal: Ge; face: (001)-2×1; cover of the other sites: none; strain: strained by −3.0% in its plane)", "what_changes": "the site", "about": "These values are gathered from the members' own records, and the series may have further members that aren't given here. A pair of members is compared in the methods that have both. The methods disagree on it if two put it in opposite orders, each by more than any stated margin, and it's otherwise too close to tell if one is within that margin. Signs are counted likewise. A percentage is null where the mean size is within the margin. Agreement between methods doesn't show that they're right.", "quantities": [{"quantity": "the barrier from the lowest earlier minimum on the surface to the saddle, in eV", "methods_and_checks": ["Plane-wave PAW DFT on slabs in the DFT code, with no zero-point terms. A learned potential proposed the structures, r²SCAN+rVV10 converged them, and any other method is a single point on those. This sort of step missed our check against measurements. Against 6 measured barriers to the desorption of H₂ from Si, Ge and diamond, and of HCl and HBr from Ge, with zero-point terms added and the lowest of our mechanisms for each, r²SCAN+rVV10 was off by 0.33 eV on average (15% of their mean size), and too high in 4. On the same structures the error was 0.34 eV (15%) in HSE06-D3(BJ), 0.43 eV (19%) in rev-vdW-DF2, 0.49 eV (21%) in RPBE. Of 8 differences over 0.3 eV between those cases, r²SCAN+rVV10 had the right sign in 8, and was off by 0.63 eV (39%) on average. Most of the references rest on desorption peaks with an assumed prefactor, and are uncertain by about 15%. The largest misses, on diamond, are each for one mechanism. RPBE has no dispersion term, so can put a state that dispersion binds, as it does a large adsorbed molecule, far too high. The methods' agreement is therefore also counted without it."], "members": [{"member": "at neighbouring atoms of two dimers in one row (Ge–Cl and Ge–H)", "note": "Its own record lists a doubt.", "r²SCAN+rVV10": 1.29, "HSE06-D3(BJ)": 1.27, "rev-vdW-DF2": 1.07, "RPBE": 1.09}, {"member": "at the two atoms of one dimer (Ge–Cl and Ge–H)", "r²SCAN+rVV10": 1.64, "HSE06-D3(BJ)": 1.65, "rev-vdW-DF2": 1.4, "RPBE": 1.43}], "agreement": {"margin": 0.03, "all methods but RPBE": {"on_each_member's_sign": {"agree": 2, "disagree": 0}, "on_each_pair's_order": {"agree": 1, "disagree": 0}}, "all methods": {"on_each_member's_sign": {"agree": 2, "disagree": 0}, "on_each_pair's_order": {"agree": 1, "disagree": 0}}, "HSE06-D3(BJ) against r²SCAN+rVV10": {"on_each_member's_sign": {"agree": 2, "disagree": 0}, "on_each_pair's_order": {"agree": 1, "disagree": 0}, "mean_difference": -0.005, "mean_absolute_difference_as_percent_of_the_mean_size": 1.0, "mean_absolute_difference_in_changes_between_members_as_percent_of_their_mean_size": 8.6}, "rev-vdW-DF2 against r²SCAN+rVV10": {"on_each_member's_sign": {"agree": 2, "disagree": 0}, "on_each_pair's_order": {"agree": 1, "disagree": 0}, "mean_difference": -0.23, "mean_absolute_difference_as_percent_of_the_mean_size": 15.7, "mean_absolute_difference_in_changes_between_members_as_percent_of_their_mean_size": 5.7}, "RPBE against r²SCAN+rVV10": {"on_each_member's_sign": {"agree": 2, "disagree": 0}, "on_each_pair's_order": {"agree": 1, "disagree": 0}, "mean_difference": -0.205, "mean_absolute_difference_as_percent_of_the_mean_size": 14.0, "mean_absolute_difference_in_changes_between_members_as_percent_of_their_mean_size": 2.9}}}, {"quantity": "the largest rise on the whole way from the reactants to the products, any desorption included, in eV", "methods_and_checks": ["Plane-wave PAW DFT on slabs in the DFT code, with no zero-point terms. A learned potential proposed the structures, r²SCAN+rVV10 converged them, and any other method is a single point on those. This sort of step missed our check against measurements. Against 6 measured barriers to the desorption of H₂ from Si, Ge and diamond, and of HCl and HBr from Ge, with zero-point terms added and the lowest of our mechanisms for each, r²SCAN+rVV10 was off by 0.33 eV on average (15% of their mean size), and too high in 4. On the same structures the error was 0.34 eV (15%) in HSE06-D3(BJ), 0.43 eV (19%) in rev-vdW-DF2, 0.49 eV (21%) in RPBE. Of 8 differences over 0.3 eV between those cases, r²SCAN+rVV10 had the right sign in 8, and was off by 0.63 eV (39%) on average. Most of the references rest on desorption peaks with an assumed prefactor, and are uncertain by about 15%. The largest misses, on diamond, are each for one mechanism. RPBE has no dispersion term, so can put a state that dispersion binds, as it does a large adsorbed molecule, far too high. The methods' agreement is therefore also counted without it."], "members": [{"member": "at neighbouring atoms of two dimers in one row (Ge–Cl and Ge–H)", "note": "Its own record lists a doubt.", "r²SCAN+rVV10": 1.72, "HSE06-D3(BJ)": 1.67, "rev-vdW-DF2": 1.39, "RPBE": 1.09}, {"member": "at the two atoms of one dimer (Ge–Cl and Ge–H)", "r²SCAN+rVV10": 1.91, "HSE06-D3(BJ)": 1.87, "rev-vdW-DF2": 1.55, "RPBE": 1.43}], "agreement": {"margin": 0.03, "all methods but RPBE": {"on_each_member's_sign": {"agree": 2, "disagree": 0}, "on_each_pair's_order": {"agree": 1, "disagree": 0}}, "all methods": {"on_each_member's_sign": {"agree": 2, "disagree": 0}, "on_each_pair's_order": {"agree": 1, "disagree": 0}}, "HSE06-D3(BJ) against r²SCAN+rVV10": {"on_each_member's_sign": {"agree": 2, "disagree": 0}, "on_each_pair's_order": {"agree": 1, "disagree": 0}, "mean_difference": -0.045, "mean_absolute_difference_as_percent_of_the_mean_size": 2.5, "mean_absolute_difference_in_changes_between_members_as_percent_of_their_mean_size": 5.3}, "rev-vdW-DF2 against r²SCAN+rVV10": {"on_each_member's_sign": {"agree": 2, "disagree": 0}, "on_each_pair's_order": {"agree": 1, "disagree": 0}, "mean_difference": -0.345, "mean_absolute_difference_as_percent_of_the_mean_size": 19.0, "mean_absolute_difference_in_changes_between_members_as_percent_of_their_mean_size": 15.8}, "RPBE against r²SCAN+rVV10": {"on_each_member's_sign": {"agree": 2, "disagree": 0}, "on_each_pair's_order": {"agree": 1, "disagree": 0}, "mean_difference": -0.555, "mean_absolute_difference_as_percent_of_the_mean_size": 30.6, "mean_absolute_difference_in_changes_between_members_as_percent_of_their_mean_size": 78.9}}}, {"quantity": "the reaction energy, in eV", "methods_and_checks": ["Plane-wave PAW DFT on slabs in the DFT code, with no zero-point terms. A learned potential proposed the structures, r²SCAN+rVV10 converged them, and any other method is a single point on those. This sort of step missed our check against measurements. Against 6 measured barriers to the desorption of H₂ from Si, Ge and diamond, and of HCl and HBr from Ge, with zero-point terms added and the lowest of our mechanisms for each, r²SCAN+rVV10 was off by 0.33 eV on average (15% of their mean size), and too high in 4. On the same structures the error was 0.34 eV (15%) in HSE06-D3(BJ), 0.43 eV (19%) in rev-vdW-DF2, 0.49 eV (21%) in RPBE. Of 8 differences over 0.3 eV between those cases, r²SCAN+rVV10 had the right sign in 8, and was off by 0.63 eV (39%) on average. Most of the references rest on desorption peaks with an assumed prefactor, and are uncertain by about 15%. The largest misses, on diamond, are each for one mechanism. RPBE has no dispersion term, so can put a state that dispersion binds, as it does a large adsorbed molecule, far too high. The methods' agreement is therefore also counted without it."], "members": [{"member": "at neighbouring atoms of two dimers in one row (Ge–Cl and Ge–H)", "note": "Its own record lists a doubt.", "r²SCAN+rVV10": 1.72, "HSE06-D3(BJ)": 1.67, "rev-vdW-DF2": 1.39, "RPBE": 1.05}, {"member": "at the two atoms of one dimer (Ge–Cl and Ge–H)", "r²SCAN+rVV10": 1.91, "HSE06-D3(BJ)": 1.87, "rev-vdW-DF2": 1.55, "RPBE": 1.22}], "agreement": {"margin": 0.03, "all methods but RPBE": {"on_each_member's_sign": {"agree": 2, "disagree": 0}, "on_each_pair's_order": {"agree": 1, "disagree": 0}}, "all methods": {"on_each_member's_sign": {"agree": 2, "disagree": 0}, "on_each_pair's_order": {"agree": 1, "disagree": 0}}, "HSE06-D3(BJ) against r²SCAN+rVV10": {"on_each_member's_sign": {"agree": 2, "disagree": 0}, "on_each_pair's_order": {"agree": 1, "disagree": 0}, "mean_difference": -0.045, "mean_absolute_difference_as_percent_of_the_mean_size": 2.5, "mean_absolute_difference_in_changes_between_members_as_percent_of_their_mean_size": 5.3}, "rev-vdW-DF2 against r²SCAN+rVV10": {"on_each_member's_sign": {"agree": 2, "disagree": 0}, "on_each_pair's_order": {"agree": 1, "disagree": 0}, "mean_difference": -0.345, "mean_absolute_difference_as_percent_of_the_mean_size": 19.0, "mean_absolute_difference_in_changes_between_members_as_percent_of_their_mean_size": 15.8}, "RPBE against r²SCAN+rVV10": {"on_each_member's_sign": {"agree": 2, "disagree": 0}, "on_each_pair's_order": {"agree": 1, "disagree": 0}, "mean_difference": -0.68, "mean_absolute_difference_as_percent_of_the_mean_size": 37.5, "mean_absolute_difference_in_changes_between_members_as_percent_of_their_mean_size": 10.5}}}]}